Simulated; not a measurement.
{"formula": "NaF", "space_group": "Fm-3m", "property": "Seebeck coefficient against doping and temperature", "of": {"carriers": "holes"}, "method": {"name": "Boltzmann equation at a constant relaxation time, on r²SCAN's bands with spin–orbit coupling", "program": "The DFT code and BoltzTraP2 26.3.1", "known_error": "In our only tests with gaps over 1 eV in r²SCAN, on three oxides and TiCoSb, whose gaps reach 2.2 eV, it fell short of all 14 measured coefficients, typically by a third."}, "notes": ["BoltzTraP2 interpolated the bands from 89 k-points that symmetry leaves distinct, and misses further points near the edges by about 1 meV.", "Each mass is that of one parabolic band with as many holes and the same conductivity or Seebeck coefficient.", "While one sign of carrier conducts, the coefficient depends on how the relaxation time changes with energy, and not on its length. The second set of values has scattering in proportion to the density of states, which in doped crystals missed measurements by more, nearly always falling short, and sometimes had the wrong sign.", "Doping only moves the Fermi level in the static crystal's bands, which is crude at 10²¹ per cm³. Phonon drag and polarons are left out, and whether the crystal can be so doped or so heated isn't calculated.", "The remaining notes are on the crystal's structure and ground state.", "The gap of a halide in r²SCAN is typically 25 to 35% too narrow, by our tests."], "caution": "Some of these results are doubtful; see the notes after them.", "structure": {"cell": {"a": 4.594}, "sites": [["Na", "4a", 0, 0, 0], ["F", "4b", 0.5, 0.5, 0.5]], "relaxed_in": "r²SCAN", "starting_structure": "a measured one from the Crystallography Open Database"}, "values": {"net_doping_per_cm3": [1e+18, 1e+19, 1e+20, 1e+21], "seebeck_coefficient_microvolt_per_K": {"300 K": [792, 594, 398, 216], "600 K": [912, 714, 517, 323], "900 K": [975, 777, 579, 382]}, "seebeck_coefficient_with_scattering_by_density_of_states_microvolt_per_K": {"300 K": [708, 510, 314, 139], "600 K": [823, 625, 428, 236], "900 K": [896, 698, 500, 305]}, "conductivity_over_relaxation_time_1e18_per_ohm_m_s": {"300 K": [0.004, 0.04, 0.4, 3.8], "600 K": [0.0034, 0.034, 0.34, 3.4], "900 K": [0.003, 0.03, 0.3, 3.0]}, "fermi_level_below_the_valence_band_top_eV": {"300 K": [-0.17, -0.11, -0.05, 0.02], "600 K": [-0.41, -0.29, -0.17, -0.04], "900 K": [-0.67, -0.5, -0.32, -0.14]}, "conductivity_mass_in_electron_masses": {"300 K": [7.1, 7.1, 7.1, 7.4], "600 K": [8.2, 8.2, 8.2, 8.3], "900 K": [9.4, 9.4, 9.4, 9.4]}, "seebeck_mass_in_electron_masses": {"300 K": [10, 10, 10, 11], "600 K": [13, 13, 13, 13], "900 K": [14, 14, 14, 14]}, "highest_power_factor_over_relaxation_time_1e10_W_per_m_K2_s": {"300 K": 18, "600 K": 35, "900 K": 44}, "doping_at_that_power_factor_per_cm3": {"300 K": 1e+21, "600 K": 1e+21, "900 K": 1e+21}, "seebeck_coefficient_at_that_power_factor_microvolt_per_K": {"300 K": 216, "600 K": 323, "900 K": 382}, "gap_of_these_bands_eV": 7.26}, "ground_state": {"method": "r²SCAN", "program": "dft", "energy_above_hull_meV_per_atom": 0, "magnetic_order": "none"}, "notes_on_the_results": {"notes": ["The holes are so heavy that they may hop rather than move in bands, which the calculation assumes.", "The bands have a gap of 7.26 eV, against a gap of 7.28 eV without spin–orbit coupling.", "Within 0.3 eV of their top, the valence bands have maxima at Γ (one valley, shared by 2 bands) and at Γ (one valley, 0.06 eV lower).", "The highest power factor is sought among the dopings of 10¹⁷ to 10²¹ per cm³ that give the coefficient the carriers' own sign, and leave the Fermi level within 0.5 eV of the gap. At 300, 600 and 900 K it is still rising at one of those limits."]}, "run_times": {"this_property": ["r²SCAN+SOC single point with band energies, 3 runs (2 atoms, 7×7×7 k-mesh): from 4 s (bands at 72 k-points) to 6 s (bands at 34 k-points) on 4 vCPUs (Intel Xeon), summing to 15 s.", "BoltzTraP2, band interpolation and Boltzmann transport (2 atoms, 4 bands, 89 irreducible k-points): 11 s on 4 vCPUs (AMD EPYC).", "BoltzTraP2, band interpolation and search for valleys (2 atoms, 4 bands, 89 irreducible k-points): 7 s on 4 vCPUs (AMD EPYC).", "Together these used 2.2 vCPU-minutes."]}}